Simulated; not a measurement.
{"formula": "Co2Mn3O8", "space_group": "Pmn2_1", "property": "surface energy and band edges", "of": {"face": "(1 0 0)", "termination": "O, with O (out of MnO) at 0.09 Å, Mn (out of MnO) at 0.22 Å and Co2MnO4 at 1.60 Å beneath it as cut"}, "method": {"name": "r²SCAN+U (U = 2.3 eV on Co and 1.7 eV on Mn) on a slab", "program": "dft", "known_error": "Magnets with a gap are untested, and on ten faces of other crystals ionisation energies were on average 0.8 eV too low in r²SCAN and 0.4 eV off in HSE06, and up to 1.7 and 1.1 too low. No slab in those tests had a U."}, "notes": ["The slab was started in the crystal's magnetic order, and no other was tried at the face.", "The band edges are the crystal's own, and leave out the face's states in the gap.", "The moments are sizes, for each element's outermost atoms, however deep those lie. Each is within a sphere whose radius is about 0.4 of its atom's shortest bond, so a change in that bond at the face changes the value by that alone.", "The cut isn't flat, but goes round some atoms.", "The cut breaks 17.5 Mn–O (1.87 to 1.98 Å) and 4.4 Co–O (2.17 Å) bonds per nm², for the two new faces together.", "The slab is bare and stoichiometric. A learned potential (PET-OMat) chose its cut and starting positions, from which r²SCAN+U relaxed it, with its middle held. A reconstruction may have been missed.", "The remaining notes are on the crystal's structure and ground state.", "In our tests on oxides, the gap in r²SCAN with a U missed measured ones by 0.5 eV on average, and was about as often too wide as too narrow.", "r²SCAN+U can choose the wrong magnetic order, or give one to a crystal that really has none."], "caution": "Some of these results are doubtful; see the notes after them.", "structure": {"cell": {"a": 5.745, "b": 4.915, "c": 9.324}, "sites": [["Co", "2a", 0, 0.1712, 0], ["Co", "2a", 0, 0.173, 0.3958], ["Mn", "2a", 0, 0.8235, 0.6826], ["Mn", "4b", 0.2405, 0.6667, 0.1846], ["O", "2a", 0, 0.1582, 0.7901], ["O", "2a", 0, 0.493, 0.5771], ["O", "2a", 0, 0.5411, 0.0706], ["O", "2a", 0, 0.8099, 0.2929], ["O", "4b", 0.2216, 0.016, 0.5657], ["O", "4b", 0.237, 0.655, 0.7881]], "relaxed_in": "r²SCAN+U (U = 2.3 eV on Co and 1.7 eV on Mn)", "starting_structure": "a measured one from the Crystallography Open Database", "slab": {"atoms": 78, "thickness_A": 17.2, "surface_cell": {"a": 4.91, "b": 9.32, "gamma": 90.0}}}, "values": {"surface_energy_J_per_m2": 1.83, "ionisation_energy_eV": 5.86, "electron_affinity_eV": 4.33, "gap_at_face_eV": 0.77, "filled_surface_states_above_valence_top_eV": 0.22, "empty_surface_states_below_conduction_bottom_eV": 0.53, "tensile_surface_stress_averaged_over_directions_N_per_m": 0.5, "outer_atoms_move_out_from_slab_middle_A": {"O": -0.1}, "moment_within_spheres_of_topmost_atoms_μB": {"Mn": 3.09, "Co": 2.74}, "their_moment_within_spheres_in_the_crystal_μB": {"Mn": 2.55, "Co": 2.53}}, "ground_state": {"method": "r²SCAN+U", "program": "dft", "energy_above_hull_meV_per_atom": 0, "magnetic_order": "ferrimagnetic"}, "notes_on_the_results": {"notes": ["A calculation of the band edges in HSE06 failed.", "In the slab's middle, the orbitals that have a U started from the crystal's own filling. Near its faces they went on from a thinner slab's, which had started from that too. The free atoms were slightly shaken. Some or all of the outer Co and Mn ions ended in another filling than the crystal's. The outer ions' other fillings weren't searched, and one may lie lower.", "Another cut of this face gives 1.87 J/m²."]}, "run_times": {"this_property": ["The learned potential PET-OMat, first guess at the structure, which DFT may not use (26 atoms): 9 s on 4 vCPUs (Intel Xeon).", "The learned potential PET-OMat, screening and relaxations of candidate slabs, 5 runs: from 82 s (at most 96 atoms, 1 face) to 3.5 min (at most 200 atoms, 5 faces) on 16 vCPUs (AMD EPYC), summing to 11 min.", "r²SCAN+U single point, 16 runs (spin-polarised): from 18 s (26 atoms, 75 k-points) to 21 min (78 atoms, 110 k-points, cell with vacuum) on 16 vCPUs, summing to 48 min.", "r²SCAN+U single point, 3 runs (26 atoms, spin-polarised): from 56 s (60 k-points) to 72 s (63 k-points) on 4 vCPUs (AMD EPYC), summing to 3.1 min.", "r²SCAN+U relaxation in a fixed cell, 11 runs (spin-polarised): from 39 s (26 atoms, 63 k-points, 5 steps) to 10 min (130 atoms, 6 k-points, cell with vacuum, 6 steps) on 16 vCPUs (AMD EPYC), summing to 38 min.", "r²SCAN+U single point with band energies, 3 runs (spin-polarised, cell with vacuum): from 4.5 min (78 atoms, 15 k-points, bands at 22 k-points) to 13 min (130 atoms, 16 k-points, bands at 17 k-points) on 16 vCPUs (AMD EPYC), summing to 22 min.", "r²SCAN+U single point with band energies (26 atoms, 32 k-points, bands at 1 k-point, spin-polarised): 38 s on 4 vCPUs (AMD EPYC).", "HSE06 single point with band energies (26 atoms, 32 k-points, bands at 2 k-points, spin-polarised): 6.8 min on 16 vCPUs (Intel Xeon).", "HSE06 single point (52 atoms, 6 k-points, spin-polarised, cell with vacuum): 82 min on 16 vCPUs (AMD EPYC).", "HSE06 single point (78 atoms, 6 k-points, spin-polarised, cell with vacuum): 6.5 h on 32 vCPUs (AMD EPYC).", "HSE06 single point, with its SCF unconverged (52 atoms, 8 k-points, spin-polarised, cell with vacuum): 16 min on 16 vCPUs (AMD EPYC).", "HSE06 single point, unfinished (52 atoms, 8 k-points, spin-polarised, cell with vacuum): 20 h on 16 vCPUs (AMD EPYC).", "Together these used 588 vCPU-hours.", "These runs were for 5 cuts of its faces together."]}}